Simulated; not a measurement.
{"formula": "RbScS2", "space_group": "R-3m", "property": "band gap under pressure", "method": {"name": "r²SCAN, from cells of slightly less and more volume with the shape and atoms relaxed, at 0 K", "program": "dft", "known_error": "In our tests of r²SCAN on nine mostly stiff crystals without moments, the gap's dE/d ln V was on average 1.0 eV from the measured one and its dE/dP 7 meV per GPa, though a soft crystal's error per GPa can be many times that."}, "notes": ["The remaining notes are on the crystal's structure and ground state.", "The gap in r²SCAN is typically 20 to 30% too narrow, by our tests."], "caution": "Some of these results are doubtful; see the notes after them.", "structure": {"cell": {"a": 3.85, "c": 22.754}, "sites": [["Rb", "3a", 0, 0, 0], ["Sc", "3b", 0, 0, 0.5], ["S", "6c", 0, 0, 0.2278]], "relaxed_in": "r²SCAN", "starting_structure": "a measured one from the Crystallography Open Database"}, "values": {"gap_slope_with_pressure_meV_per_GPa": -33.5, "gap_slope_with_log_volume_eV": 1.75, "least_direct_gap_slope_with_log_volume_eV": -0.57, "hydrostatic_bulk_modulus_GPa": 52.2}, "ground_state": {"method": "r²SCAN", "program": "dft", "energy_above_hull_meV_per_atom": 0, "band_gap_eV": 2.13, "magnetic_order": "none"}, "notes_on_the_results": {"notes": ["With 2% less and more volume (steps of 0.02 in ln V), and the shape and atoms relaxed, the pressure changes by +1.09 and −1.00 GPa, which is a bulk modulus of 52.2 GPa. Each 1% of volume changes a by 0.34% and c by 0.32%.", "The r²SCAN gap changes by −36 meV when squeezed and by +34 meV when stretched, so dE/d ln V is 1.75 eV and dE/dP is −33.5 meV per GPa.", "The least direct gap changes by +11 meV when squeezed and by −12 meV when stretched, so its dE/d ln V is −0.57 eV and its dE/dP is 11.0 meV per GPa.", "A slope of under 1 eV in the volume is within the method's error, so even its sign is unsure."]}, "run_times": {"this_property": ["r²SCAN relaxation in a fixed cell, 5 runs (4 atoms, 400 k-points): from 7 s (1 step) to 12 s (3 steps) on 4 vCPUs (AMD EPYC), summing to 46 s.", "r²SCAN single point with band energies, 3 runs (4 atoms, 100 k-points, bands at 46 k-points): 6 to 8 s each on 4 vCPUs (AMD EPYC), summing to 21 s.", "Together these used 4.5 vCPU-minutes."]}}